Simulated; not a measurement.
{"formula": "BaGd2O4", "space_group": "Pnma", "property": "surface energy and band edges", "of": {"face": "(1 0 1)", "terminations": ["O, with Gd at 1.49 Å beneath it as cut", "O, with O at 0.28 Å, Gd at 0.38 Å, O at 0.78 Å and BaO at 1.08 Å beneath it as cut"]}, "method": {"name": "r²SCAN on a slab", "program": "dft"}, "notes": ["Those differ slightly, which adds to the error of any difference between the runs, and can by itself fail a check.", "The cut isn't flat, but goes round some atoms.", "The cut breaks 14.1 Ba–O (2.73 to 2.97 Å) and 7.1 Gd–O (2.32 Å) bonds per nm², for the two new faces together.", "The slab's two sides differ, so its energy and stress are their means, and any pair of numbers is in the order of the terminations.", "The slab is bare and stoichiometric. A learned potential (PET-OMat, with Tb for Gd) chose its cut.", "The remaining notes are on the crystal's structure and ground state.", "The gap in r²SCAN is typically 20 to 30% too narrow, by our tests.", "r²SCAN can choose the wrong magnetic order, or give one to a crystal that really has none."], "caution": "Some of these results are doubtful; see the notes after them.", "structure": {"cell": {"a": 10.499, "b": 3.514, "c": 12.26}, "sites": [["Ba", "4c", 0.2475, 0.25, 0.1484], ["Gd", "4c", 0.0759, 0.25, 0.3887], ["Gd", "4c", 0.0773, 0.25, 0.8898], ["O", "4c", 0.071, 0.25, 0.575], ["O", "4c", 0.2897, 0.25, 0.836], ["O", "4c", 0.3817, 0.25, 0.5187], ["O", "4c", 0.4826, 0.25, 0.2829]], "relaxed_in": "r²SCAN", "starting_structure": "a calculated one from the Materials Project", "slab": {"atoms": 84, "thickness_A": 23.9, "surface_cell": {"a": 3.51, "b": 16.14, "gamma": 90.0}}}, "values": {"mean_surface_energy_J_per_m2": null, "ionisation_energy_eV": null, "electron_affinity_eV": null}, "ground_state": {"method": "r²SCAN", "program": "dft", "energy_above_hull_meV_per_atom": 0, "magnetic_order": "antiferromagnetic"}, "notes_on_the_results": {"notes": ["As cut, the slab has an electric field inside, from a polar cut or from charge that passes between its sides, and it wasn't relaxed. Another termination of this face needn't have one. Such a field tilts a slab's levels, and makes its energy depend on its thickness. So its figures are unreliable, and none is given as a value.", "The remaining notes are on the crystal's structure and ground state.", "An estimate puts this formula's other structure higher. It rests on a stored DFT result in the DFT code's r²SCAN."], "on_the_method": {"known_error": "None applies, since it gives no value."}}, "run_times": {"this_property": ["The learned potential PET-OMat, first guess at the structure, which DFT may not use (28 atoms): 7 s on 4 vCPUs (Intel Xeon).", "The learned potential PET-OMat, screening and relaxations of candidate slabs, 4 runs: from 55 s (at most 96 atoms, 1 face) to 6.5 min (at most 200 atoms, 7 faces) on 16 vCPUs (AMD EPYC), summing to 12 min.", "r²SCAN relaxation in a fixed cell (28 atoms, 10 k-points, spin-polarised, cell with vacuum, 7 steps): 3.4 min on 4 vCPUs (Intel Xeon 6975P-C).", "r²SCAN relaxation in a fixed cell, 3 runs (spin-polarised, cell with vacuum): from 2.0 min (56 atoms, 10 k-points, 9 steps) to 6.1 min (112 atoms, 6 k-points, 8 steps) on 16 vCPUs (AMD EPYC), summing to 14 min.", "r²SCAN relaxation in a fixed cell (56 atoms, 6 k-points, spin-polarised, cell with vacuum, 7 steps): 8 s on one H100 GPU.", "r²SCAN single point, 8 runs (spin-polarised): from 23 s (28 atoms, 12 k-points, cell with vacuum) to 5.5 min (84 atoms, 12 k-points, cell with vacuum) on 16 vCPUs, summing to 18 min.", "r²SCAN single point, 2 runs (spin-polarised): 4 s (28 atoms, 24 k-points) and 5 s (56 atoms, 6 k-points, cell with vacuum) on one H100 GPU.", "r²SCAN single point, 2 runs (28 atoms, spin-polarised): 49 s (8 k-points, cell with vacuum) and 52 s (48 k-points) on 4 vCPUs (AMD EPYC).", "r²SCAN single point (84 atoms, 64 k-points, spin-polarised, cell with vacuum): 7.9 min on 32 vCPUs (AMD EPYC).", "r²SCAN single point with band energies, 2 runs (spin-polarised, cell with vacuum): 2.4 min (56 atoms, 12 k-points, bands at 23 k-points) and 9.4 min (112 atoms, 6 k-points, bands at 17 k-points) on 16 vCPUs (AMD EPYC).", "r²SCAN single point with band energies, 2 runs (28 atoms, bands at 1 k-point, spin-polarised): 51 s (12 k-points) and 71 s (24 k-points) on 4 vCPUs (AMD EPYC).", "HSE06 single point (28 atoms, 12 k-points, spin-polarised): 48 s on 16 vCPUs (AMD EPYC).", "HSE06 single point (28 atoms, 8 k-points, spin-polarised, cell with vacuum): 29 min on 16 vCPUs (AMD EPYC).", "HSE06 single point (56 atoms, 2 k-points, spin-polarised, cell with vacuum): 20 min on 32 vCPUs (AMD EPYC).", "Together these used 38 vCPU-hours and 17 s of an H100.", "These runs were for 4 cuts of its faces together."]}}